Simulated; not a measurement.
{"step": "SiH2I2* → SiHI2* + H*", "covered_by": "Br*, 10 in the cell, or 7.4 a nm²", "face": "Mo₃Si(110)", "about": "Part of a network of reactions for the thermal atomic layer deposition of Mo3Si on itself. The slab was cut from the crystal at rev-vdW-DF2's lattice (a = 4.891 Å), and is 6.7 Å thick, with its lowest 44% of atoms held and Si outermost. In rev-vdW-DF2 it had the lowest surface energy of 15 endings of 5 low-index faces that aren't polar, each in its smallest cell, at chemical potentials midway between those of the film's equilibria with its two neighbouring solids. In rev-vdW-DF2's tests of this slab with Cl, CO and an adatom, a finer k-mesh than the energies' moved an energy of adsorption by up to 0.008 eV (0.5%), a wider cell (where the site was the same) by 0.005 eV (0.3%), and more held layers by 0.05 eV (3.1%), where the percentages are of those energies' mean size.", "method": "Plane-wave PAW DFT in our DFT code. rev-vdW-DF2 made the structures and vibrations, from starts that learned potentials proposed, and r²SCAN+rVV10, optB88-vdW and RPBE are single points on those structures. optB88-vdW is close kin to rev-vdW-DF2, so their agreement shows little. RPBE has no dispersion, so it binds large fragments too weakly, to the slab and to each other. A star marks what is adsorbed. Energies are electronic, with no zero-point energy unless they say so. PET-MAD ran with D3 dispersion. The slab is Mo48Si24, with its lowest 32 atoms held, in a cell of 1.35 nm² by 27.5 Å, with a dipole correction. Its k-mesh is 2×2 shifted for structures and 3×3 shifted for energies, which are extrapolated from a Gaussian smearing of 0.2 eV. Each energy had a search for lower electronic states. rev-vdW-DF2's also tested for a magnet, and the other methods have spin only where it found one. In a bond or a structure the slab's atoms are marked (s) and the layer's (l), and z is from the slab's highest atom under the layer alone. Atoms count as bonded within 1.22 times the sum of their covalent radii plus 0.1 Å, and hollows of different stacking aren't told apart. Wavenumbers are with the slab held still, so by the reduced mass the stretch of a bond to one of its atoms is too low, by up to about half where that atom is much the lighter. The layer is held still too, so the stretch of a heavy atom's bond to one of its light atoms can be several times too low. The layer's copies are spectators, and whatever the equation names is added to them. Every structure has that same count, which stay whole on the slab but are arranged anew, and its energy is taken against the layer alone, as its own search arranged it, which needn't be the lowest way. What is added can squeeze the spectators into the rest of a small cell, which can cost more than on a wide face at this coverage. Only a metal atom that is added, bare or in a complex, may bond to spectators, and not if one of its ligands is their like. Any other bond to one counts as another species, and so as another step. Whether such a layer would form, or last at a process's temperature, isn't tested here. Each reactant and product is at its lowest found, in a cell of its own with the whole layer. But SiH2I2* was sought by landing the free molecule, so a lower form may lie behind a barrier. A path may pass through such a form, and the values still count from the given one.", "the_layer_alone_in_rev-vdW-DF2": {"copies_by_their_bonds": {"Br to 1 Mo and 1 Si": 6, "Br to 1 Mo": 2, "Br to 1 Si": 2}}, "search": "The learned potential PET-MAD began 18 scans and 40 guesses with the bonds half made, tried tops in 112 further arrangements of the spectators, and refined the lowest. DFT tried 3 of its lowest paths, and a lower one may exist. Moves between sites, of the spectators too, are taken to be faster than the step.", "known_errors": ["Against 15 barriers of small molecules on Ru, Rh, Ir and NiAl, derived from measurements (three are those of functionals that match molecular beams, one of them RPBE), the mean absolute error was 0.41 eV (46% of the mean size) in rev-vdW-DF2, 0.50 (55%) in r²SCAN+rVV10, 0.35 (39%) in optB88-vdW and 0.16 (18%) in RPBE. On average rev-vdW-DF2 put the 7 from the gas 0.56 eV (77%) too low, the 5 splittings on the surface 0.29 eV (31%) too low and the 3 recombinations 0.28 eV (22%) too high. In rev-vdW-DF2, 29 differences between them of over 0.2 eV (0.87 on average) were 58% off, and 86% had the right sign. So rev-vdW-DF2 missed our pass mark (0.2 eV and 25%, with differences under 50% off and 85% right in sign). RPBE met it. Trends between faces are barely tested. No measured case had a halogen, a precursor or a large ligand, or was on Mo or a silicide.", "That check is of clean faces. Among spectators only two values were checked, water's binding among O on Ru and CO's barrier to burning among O on Rh (with 0.44 of a layer, against the measured 0.5), and the mean absolute error was 0.18 eV (20% of the mean size) in rev-vdW-DF2, 0.33 (37%) in r²SCAN+rVV10, 0.18 (21%) in optB88-vdW and 0.27 (30%) in RPBE. These are too few for a pass.", "A lower arrangement may exist. A fragment that is no step's reactant has seldom had such a start.", "Of 161 random states and tops on covered faces, a search twice as long from another seed found one lower by over 0.1 eV for 29 (18%), by 1.12 eV at most, and only a higher one for 25. It found one for 1 of the 2 that had none.", "In 14 random cases with no spin in the narrower cells, VASP's r²SCAN+rVV10 gave the saddles' heights over their two ends within 0.008 eV of this program's on average (1.0% of their mean size), and 0.04 eV at worst."], "outcome": "On the lowest proposed path DFT couldn't converge this step's saddle, so the barrier is only an estimate, which may be too high or too low. The top is no stationary point: DFT relaxed it with its reacting coordinates held where PET-MAD's path was highest, and with springs on any other bond within the adsorbate that was about to part. ", "top_above_the_reactants_eV": {"clean": {"rev-vdW-DF2": 0.1, "r²SCAN+rVV10": 0.14, "optB88-vdW": 0.1, "RPBE": 0.1}}, "top_above_the_free_molecule_eV": {"clean": {"rev-vdW-DF2": -1.77, "r²SCAN+rVV10": -1.82, "optB88-vdW": -1.64, "RPBE": -0.81}}, "top_above_the_products_eV": {"clean": {"rev-vdW-DF2": 0.31, "r²SCAN+rVV10": 0.22, "optB88-vdW": 0.34, "RPBE": 0.01}}, "reaction_energy_eV": {"covered": {"rev-vdW-DF2": 0.65, "r²SCAN+rVV10": 0.74, "optB88-vdW": 0.9, "RPBE": 1.82, "range": "1.17 eV, 114% of their mean size (0.25 eV without RPBE)", "signs": "agree"}, "clean": {"rev-vdW-DF2": -0.21, "r²SCAN+rVV10": -0.08, "optB88-vdW": -0.24, "RPBE": 0.09}}, "in_rev-vdW-DF2": {"apart": {"SiH2I2*": "it lies clear of the slab", "H*": "H to 2 Mo", "SiHI2*": "I to 1 Si; Si to 1 Mo"}, "at_the_top": {"bonds_to_the_slab_Å": {"Si2–Mo(s)": [2.55], "Si2–Si(s)": [2.93], "H3–Mo(s)": [1.77], "I5–Si(s)": [2.77]}, "own_bonds_Å": {"I1–Si2": 2.5, "Si2–H4": 1.49, "Si2–I5": 2.59}, "bader_charge_e": -0.32, "bader_charges_e": {"I1": -0.43, "Si2": 1.31, "H3": -0.31, "H4": -0.61, "I5": -0.28}, "work_function_eV": {"the_layer_alone": 5.41, "with_it": 5.4}, "wavenumbers_cm-1": "494i 45 48 58 75 85 102 215 278 344 537 639 718 1621 2154", "to_the_nearest_spectators_Å": ["H4–Br(l) 2.54", "H4–Br(l) 3.15", "I5–Br(l) 3.23"], "structure_Å": "I1 0.00 0.00 3.95; Si2 0.23 -1.32 1.84; H3 2.04 -0.54 0.65; H4 -1.00 -2.14 2.01; I5 2.04 -3.00 2.65; Mo(s) 0.85 -0.92 -0.61; Si(s) -1.52 -0.16 -0.20; Si(s) 2.39 -2.98 -0.10; Br(l) -1.43 -4.63 2.33; Br(l) -4.06 -2.81 1.72; Br(l) 4.80 -4.45 1.81"}}, "notes": ["SiH2I2* is bound differently on the clean face (Si to 2 Mo and 2 Si; H to 1 Mo (×2)), so the two faces' values are of unlike states.", "In RPBE the reactant lies above the free molecule at this structure, so barriers and rates from that state mean little there."], "doubts": ["The barrier to getting through the layer from the gas has no estimate here, and may be what limits this step.", "Some of these results are doubtful; see the notes after them."], "notes_on_the_results": {"doubts": ["In rev-vdW-DF2 2 of 5 starts of SiH2I2* on the clean face didn't stay as they were. The lowest of those became SiHI2* + H*, 0.04 eV below the given state, which may be short-lived.", "On PET-MAD 36 of 112 starts of SiH2I2* on the clean face broke up, so it may split as it lands. Its state is only the lowest that stayed whole.", "In rev-vdW-DF2 1 of 5 starts of SiHI2* didn't stay as they were. The lowest of those bonded to a spectator, or changed or pushed off one, 0.55 eV below the given state, which may be short-lived.", "In rev-vdW-DF2 1 of 5 starts of SiHI2* on the clean face didn't stay as they were. The lowest of those became SiI2* + H*, 0.47 eV above the given state, which may be short-lived."]}, "run_times": ["a search for a fragment's layers with the learned potential PET-MAD (92 atoms): 2,892 s on 16 vCPUs (AMD EPYC).", "anneals by molecular dynamics, and relaxations with a learned potential, and not DFT (82 atoms): 86 s on one shared H100.", "relaxations with a learned potential, and not DFT (82 atoms): 2 s on one shared H100.", "rev-vdW-DF2 relaxation of a slab in our DFT code, 5 runs (82 atoms): 75 to 176 s each on 16 vCPUs (AMD EPYC, Intel Xeon).", "rev-vdW-DF2 single point on a slab in our DFT code, with a search for lower electronic states, 4 runs (82 to 87 atoms): 53 to 466 s each on 16 vCPUs (AMD EPYC, Intel Xeon).", "a search for a fragment's poses with the learned potential PET-MAD (77 atoms): 943 s on 16 vCPUs (AMD EPYC).", "a search for a step's saddles with the learned potential PET-MAD, 2 runs (77 to 87 atoms): 1,110 to 1,127 s each on 16 vCPUs (AMD EPYC).", "a search for a fragment's poses among spectators with the learned potential PET-MAD (87 atoms): 676 s on 16 vCPUs (Intel Xeon).", "rev-vdW-DF2 search for a saddle and its ends in our DFT code, with the learned potential PET-MAD choosing the steps (87 atoms): 2,721 s on 16 vCPUs (Intel Xeon).", "r²SCAN+rVV10 single point on a slab in our DFT code, with a search for lower electronic states, 2 runs (82 to 87 atoms): 157 to 336 s each on 16 vCPUs (AMD EPYC, Intel Xeon).", "optB88-vdW single point on a slab in our DFT code, with a search for lower electronic states, 2 runs (82 to 87 atoms): 72 to 193 s each on 16 vCPUs (AMD EPYC, Intel Xeon).", "RPBE single point on a slab in our DFT code, with a search for lower electronic states, 2 runs (82 to 87 atoms): 39 to 42 s each on 16 vCPUs (AMD EPYC).", "rev-vdW-DF2 force constants of an adsorbate by finite differences in our DFT code (87 atoms): 666 s on 16 vCPUs (Intel Xeon)."]}